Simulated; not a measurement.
{"defect": "a vacancy of O", "passivant": "N", "place": "1.8 Å into the amorphous SiO₂ from interface 1, Si(001) under SiO₂", "stack": "SiO₂ on Si(001) (model 3)", "series": ["the passivants of one O vacancy (at O200, a vacancy of O) in a stack of SiO₂ on Si(001) (model 3), by the passivant", "N at the O vacancy of amorphous SiO₂ in a stack of SiO₂ on Si(001) (model 3), by its depth at interface 1, Si(001) under SiO₂"], "model": "The clean cell has 208 atoms and is 10.9 × 10.9 Å in the plane. It repeats 18 Å of Si and 12 Å of amorphous SiO₂, with no vacuum. In the plane the Si has r²SCAN's lattice constant (a = 5.444 Å). The film is one small, fully bonded network of about 2.2 g/cm³, which stands in for the glass. The channel's atoms with one, two and three bonds to O number 2, 5 and 2 at interface 1, and 2, 5 and 0 at interface 2. The cell is one of 48 networks that were annealed by switching bonds under a model of springs, with six H atoms on chosen sorts of site. The learned potential PET-MAD relaxed the lowest, and r²SCAN chose among eight for a low energy, a clean gap, a small field in the channel and a usual density. The cell was aged until 47 anneals and pushes with PET-MAD proposed nothing that r²SCAN put 0.01 eV lower. r²SCAN then relaxed its atoms and its period. A real interface has many local structures, and this is only one. The disorder of so small a cell leaves a built-in field of about 0.5 V/nm in the film, in HSE06, which shifts its levels with depth.", "method": "Plane-wave PAW DFT in our DFT code, with waves that fade out about a cutoff of 510 eV and end at 561, the one k-point (¼, ¼, ¼) and 0.01 eV of Gaussian smearing. The meta-GGA r²SCAN and the screened hybrid HSE06 each relaxed all the atoms, at a fixed lattice. The learned potential PET-MAD, which knows no charge, relaxed 48 starts of the bare defect and 132 with the passivant, and proposed their forms. Rough neutral single points, and then the relaxed states' orbitals, suggested which charges could be stable with the Fermi level between about -1.6 and 2.7 eV on HSE06's scale below. No charge past ±4 was tried, nor past ±2 in a cell that differs from the clean one only by an O atom or an added H. r²SCAN relaxed the likeliest forms, and any that were built by rule, with the charge +2 or 0 when bare and +1, 0 or −1 with the passivant. In each charge that the bare defect or the passivated one held, it also relaxed any new form among the lowest two that another learned potential found from those forms and 32 or more distortions. For the bare and the passivated defect that search had two rounds, whose starts and forms are counted together, repeats included. The second had more and other distortions, and handed up to twice as many forms to r²SCAN. HSE06 relaxed the lowest of them, and further starts. Each charge's lowest state was then solved again with a free spin and a search for lower electronic states. A charge counts only if it stays at the defect, and its periodic images are removed by this study's own solution of Komsa and Pasquarello's model for layered dielectrics. The single points are only of the charges that HSE06 holds. So small a cell can't show a shallow level. A layer's band edges are calculated apart, in the same functional on a k-mesh, and lined up by the potential at its inner atoms. They are the bulk material's, and lack a thin layer's confinement, though a monolayer's are those of the lone sheet. A crystal's have r²SCAN's shift from spin–orbit coupling, which nothing else has, and a glass's lie in the tails of its bands. No energy has vibrations or temperature.", "known_errors": "Against 10 measured activation energies of H₂'s reaction with dangling bonds and of the H's loss, with zero-point terms, HSE06 was 0.35 eV off on average (16% of their size). That missed our marks, but beat predicting no change between like cases. The others' mean misses were: HISS 0.36 eV (17%), r²SCAN 0.39 eV (18%). At the Si and Ge of a channel, its barriers counted from H₂ in the gas were on average 0.33 eV too low (21%), and its energies to free an H atom 0.48 eV too high (18%). Some of the measured barriers count from H₂ dissolved in the oxide, which could move that first error by 0.1 eV (6%) either way. Those are all in Si, SiGe, SiC or SiO₂, and no other material's, passivant's or step's energy was checked. r²SCAN's anharmonic X–H stretches were on average 2.6% from 12 measured ones, some of them on free surfaces. That failed our check, as it did no better between like cases than predicting no change. Against 10 measured levels of dangling bonds at Si and SiC under SiO₂, HSE06 was 0.58 eV off on average (28% of the gap). That failed our check, as it did no better between like cases than predicting no change. On Si its +1/0 levels were on average 0.31 eV too low (28%), and its 0/−1 levels 0.13 eV too high (12%). On SiC those of a C adatom over a second-layer C, which may not be the measured centre, were 2.01 eV too high (62%). Against 46 measured levels of main-group defects in bulk crystals, placed in the middle of such stacks' channels, HSE06 gave a value for 43, and was 0.13 eV off on average (7% of the gap). That missed our marks, but beat predicting no change between like cases. Against 24 measured levels of transition metals placed likewise, HSE06 was 0.18 eV off on average (13% of the gap). That passed our check. Against 9 measured levels in insulators, which are less surely assigned, HSE06 gave a value for 7, and was 0.54 eV off on average (8% of the insulator's calculated gap), mostly too low. That missed our marks, but beat predicting no change between like cases. Against 36 measured valence offsets at insulators, HSE06 was 0.73 eV off on average (36% of their size), mostly too low. That missed our marks, but beat predicting no change between like cases. HSE06's isotropic hyperfine couplings were a median of 22% from 9 measured ones. That missed our marks, but beat predicting no change between like cases. This stack's HSE06 barrier for holes from Si into amorphous SiO₂, as a mean over its interfaces, is 0.69 eV (15%) under the median of 4 laboratories' measurements. This stack's HSE06 barrier for electrons from the valence edge of Si into amorphous SiO₂, as a mean over its interfaces, is 0.55 eV (13%) under the median of 2 laboratories' measurements. A 4×4 k-mesh moved r²SCAN's formation energies of seven defects by up to 0.03 eV (about 1%) in a stack on Si that is 12 Å wide, and a Si vacancy's by 0.18 eV (about 5%) in one of 11 Å. The search for forms had one round unless the method says two, and it can miss a lower one, above all in a glass. After one round, a harder search put some charge over 0.1 eV lower in r²SCAN in 18 of 70 random defects, by 0.55 eV on average (19% of those formation energies) and up to 1.3. After two, a third round did so in 8 of 50 others, by 0.47 eV on average (23% of those formation energies) and up to 1.0. A state with fewer than two unpaired electrons had our DFT code's light search for lower electronic states, and its standard one lowered none of 180 such states. In 139 defects, VASP's r²SCAN levels on the same structures differed by 0.02 eV on average (0.8% of the first layer's HSE06 gap). In 73 cases drawn at random, a wider search from another seed found a passivated form over 0.1 eV lower in r²SCAN for 21, by up to 3.44 eV (74% of its binding energy). In 69 cases, VASP's r²SCAN binding energy on the same structures differed by 0.03 eV on average (0.5%).", "notes": ["Bare: In charge 0 the atoms ended in different forms in HSE06 and r²SCAN, so part of their difference is one of structure.", "Bare: Other charges were tried only in r²SCAN, which gave none that HSE06 took up. This cell can't show a shallow level.", "Bare: The defect may have further levels in its own layer's wider gap, since a charge whose orbital lies in the bands of Si can't be kept on it here.", "With the passivant: In HSE06 these atoms have left their sites in the clean stack, by up to 2.2 Å: in charge +1, 0 and −1, N209. The energies and levels of such a charge include that rearrangement.", "With the passivant: In HSE06's charge 0 one of the stack's own H atoms has left its bond (Si100–H106), which makes another defect. Its energy and levels include that reaction.", "With the passivant: The defect may have further levels in its own layer's wider gap, since a charge whose orbital lies in the bands of Si can't be kept on it here.", "With the passivant: In charge +1 it lies 0.7 Å into the amorphous SiO₂ from interface 1, Si(001) under SiO₂.", "With the passivant: In charge 0 it lies 0.8 Å into the amorphous SiO₂ from interface 1, Si(001) under SiO₂.", "With the passivant: In charge −1 it lies 0.7 Å into the amorphous SiO₂ from interface 1, Si(001) under SiO₂."], "conventions": "Edges, levels and orbitals count from each functional's own valence edge of Si, where that layer comes nearest to the bare defect. A built-in field makes that edge vary with depth, which moves any energy that changes the charge. A binding energy is what it takes to remove the passivant, and a reaction energy is negative where passivation gives energy off. An energy at an edge or at mid-gap has the Fermi level there in Si, and each defect in its lowest held charge. Atoms keep their numbers in the clean stack, added ones follow those, and z runs across the layers. Each near atom is at its periodic image nearest the defect, so a bond may cross the cell's edge. An IAO charge is an atom's charge in our DFT code's intrinsic atomic orbitals.", "band_edges_eV": {"HSE06": {"Si": {"valence": 0.0, "conduction": 1.13}, "amorphous SiO₂": {"valence": -3.54, "conduction": 3.94}}, "HISS": {"Si": {"valence": 0.0, "conduction": 1.41}, "amorphous SiO₂": {"valence": -4.03, "conduction": 4.51}}, "TASK": {"Si": {"valence": 0.0, "conduction": 1.0}, "amorphous SiO₂": {"valence": -3.35, "conduction": 5.15}}, "r²SCAN": {"Si": {"valence": 0.0, "conduction": 0.76}, "amorphous SiO₂": {"valence": -2.95, "conduction": 3.41}}, "G₀W₀ from HSE06, in the bulk crystal, on HSE06's scale, with no like correction to the defect's levels": {"known_error": "G₀W₀'s edges aren't shown to be better than the hybrids'. It has no vertex terms or vibrations, its gap of Si is 1.41 eV, or 26% over the 1.12 measured at room temperature, and a start from r²SCAN made seven crystals' gaps 6 to 15% narrower.", "Si": {"valence": -0.55, "conduction": 0.86}}}, "binding_energy_eV": {"against a free N atom": {"with both in charge 0": {"HSE06": 6.53, "HISS": 6.61, "r²SCAN": 6.59}, "at the valence edge": {"HSE06": 7.02, "HISS": 7.23, "r²SCAN": 6.8}, "at mid-gap": {"HSE06": 6.53, "HISS": 6.61, "r²SCAN": 6.59}, "at the conduction edge": {"HSE06": 6.58, "HISS": 6.61, "r²SCAN": 6.59}}}, "reaction_energy_at_mid-gap_eV": {"exchanging atoms with N₂ molecules": {"HSE06": -1.63, "HISS": -1.92, "r²SCAN": -1.8}, "from NH₃, giving off 3/2 H₂": {"HSE06": -0.52, "HISS": -0.69, "r²SCAN": -0.81}}, "effect on the gap of Si": {"bare, it is neutral across the gap; with the passivant, it has a deep level in the gap": ["HSE06", "HISS", "TASK", "r²SCAN"]}, "lowest_held_charges_as_the_Fermi_level_rises_through_that_gap": {"bare": {"HSE06": ["0"], "HISS": ["0"], "TASK": ["0"], "r²SCAN": ["0"]}, "passivated": {"HSE06": ["+1", "0", "−1"], "HISS": ["+1", "0"], "TASK": ["+1", "0", "−1"], "r²SCAN": ["+1", "0"]}}, "charge_transition_levels_eV": {"bare": "No deep level was found.", "passivated": {"+1/0": {"HSE06": 0.49, "HISS": 0.62, "TASK": 0.19, "r²SCAN": 0.21}, "0/−1": {"HSE06": 1.08, "HISS": 1.49, "TASK": 0.62, "r²SCAN": 0.78}}}, "agreement_of_the_functionals": {"spread_of_the_binding_energy_at_mid-gap": "0.08 eV, or 1% of HSE06's binding energy", "all_give_the_reaction_with_the_elements_one_sign": true}, "bare_at_mid-gap_in_HSE06": [{"charge": "0", "net_spin_moment_mu_B": 0, "atoms": [{"atom": "Si117", "bonds_angstrom": {"O198": 1.623, "O183": 1.626, "O206": 1.646, "Si105": 2.374}, "bond_angles_degrees": [94.7, 103.9, 106.5, 109.1, 110.0, 131.3], "iao_charge": 1.45, "iao_charge_in_the_clean_stack": 1.83}, {"atom": "Si105", "bonds_angstrom": {"O174": 1.693, "Si125": 2.359, "Si103": 2.365, "Si117": 2.374}, "bond_angles_degrees": [92.0, 99.8, 101.0, 103.0, 123.3, 141.5], "iao_charge": 0.33, "iao_charge_in_the_clean_stack": 1.05}, {"atom": "Si100", "bonds_angstrom": {"H106": 1.49, "Si93": 2.327, "Si92": 2.332, "Si103": 2.37}, "bond_angles_degrees": [103.1, 103.7, 108.1, 109.7, 113.6, 117.5], "iao_charge": 0.12, "iao_charge_in_the_clean_stack": 0.04}, {"atom": "Si103", "bonds_angstrom": {"Si95": 2.339, "Si96": 2.361, "Si105": 2.365, "Si100": 2.37}, "bond_angles_degrees": [92.6, 99.6, 109.0, 109.5, 116.8, 128.4], "iao_charge": -0.05, "iao_charge_in_the_clean_stack": -0.19}, {"atom": "Si125", "bonds_angstrom": {"O201": 1.63, "O191": 1.635, "O152": 1.654, "Si105": 2.359}, "bond_angles_degrees": [102.0, 107.0, 108.0, 112.0, 112.9, 114.8], "iao_charge": 1.44, "iao_charge_in_the_clean_stack": 1.49}], "distances_across_the_defect_angstrom": {"Si117–Si105": 2.37}, "new_bonds_angstrom": {"Si100–Si103": 2.37, "Si105–Si117": 2.37, "Si105–Si125": 2.36}, "broken_bonds_angstrom": {"Si100–Si105": 3.42, "Si103–Si125": 3.64}, "largest_move_of_a_host_atom_angstrom": {"within 5 Å": 1.4, "beyond": 0.4}, "included_correction_for_periodic_images_eV": 0.0}], "passivated_in_HSE06": [{"charge": "+1", "net_spin_moment_mu_B": 0, "atoms": [{"atom": "N209", "bonds_angstrom": {"Si105": 1.703, "Si125": 1.752, "Si103": 1.788}, "bond_angles_degrees": [111.6, 123.5, 124.9], "iao_charge": -1.08}, {"atom": "Si100", "bonds_angstrom": {"H106": 1.747, "Si92": 2.338, "Si93": 2.342, "Si103": 2.373}, "bond_angles_degrees": [87.0, 98.2, 109.0, 114.9, 117.9, 126.2], "iao_charge": 0.2, "iao_charge_in_the_clean_stack": 0.04}, {"atom": "Si105", "bonds_angstrom": {"H106": 1.618, "O174": 1.635, "N209": 1.703, "Si117": 2.352}, "bond_angles_degrees": [96.1, 96.9, 106.1, 113.8, 117.9, 122.9], "iao_charge": 1.03, "iao_charge_in_the_clean_stack": 1.05}, {"atom": "Si103", "bonds_angstrom": {"N209": 1.788, "Si96": 2.299, "Si95": 2.314, "Si100": 2.373}, "bond_angles_degrees": [99.5, 100.4, 105.3, 107.0, 119.9, 121.0], "iao_charge": 0.42, "iao_charge_in_the_clean_stack": -0.19}, {"atom": "Si125", "bonds_angstrom": {"O201": 1.61, "O191": 1.625, "O152": 1.626, "N209": 1.752}, "bond_angles_degrees": [106.1, 106.7, 108.8, 110.4, 112.4, 112.4], "iao_charge": 1.77, "iao_charge_in_the_clean_stack": 1.49}], "new_bonds_angstrom": {"Si100–Si103": 2.37, "Si103–N209": 1.79, "Si105–H106": 1.62, "Si105–Si117": 2.35, "Si105–N209": 1.7, "Si125–N209": 1.75}, "broken_bonds_angstrom": {"Si100–Si105": 2.94, "Si103–Si105": 2.89, "Si103–Si125": 3.12}, "largest_move_of_a_host_atom_angstrom": {"within 5 Å": 2.44, "beyond": 0.3}, "included_correction_for_periodic_images_eV": 0.08}, {"charge": "0", "net_spin_moment_mu_B": 1, "atoms": [{"atom": "N209", "bonds_angstrom": {"Si125": 1.729, "Si105": 1.73, "Si103": 1.782}, "bond_angles_degrees": [108.8, 124.2, 126.7], "iao_charge": -1.08}, {"atom": "Si100", "bonds_angstrom": {"Si93": 2.309, "Si92": 2.332, "Si103": 2.39}, "bond_angles_degrees": [107.6, 109.8, 117.9], "iao_charge": -0.02, "iao_charge_in_the_clean_stack": 0.04}, {"atom": "Si105", "bonds_angstrom": {"H106": 1.484, "O174": 1.663, "N209": 1.73, "Si117": 2.31}, "bond_angles_degrees": [94.4, 106.4, 108.6, 108.7, 113.1, 124.3], "iao_charge": 0.91, "iao_charge_in_the_clean_stack": 1.05}, {"atom": "H106", "bonds_angstrom": {"Si105": 1.484}, "iao_charge": -0.13, "iao_charge_in_the_clean_stack": -0.06}, {"atom": "Si103", "bonds_angstrom": {"N209": 1.782, "Si96": 2.321, "Si95": 2.33, "Si100": 2.39}, "bond_angles_degrees": [102.5, 102.9, 105.1, 105.5, 118.6, 120.4], "iao_charge": 0.44, "iao_charge_in_the_clean_stack": -0.19}, {"atom": "Si125", "bonds_angstrom": {"O201": 1.618, "O191": 1.631, "O152": 1.633, "N209": 1.729}, "bond_angles_degrees": [106.5, 107.5, 108.7, 109.9, 112.1, 112.3], "iao_charge": 1.76, "iao_charge_in_the_clean_stack": 1.49}], "new_bonds_angstrom": {"Si100–Si103": 2.39, "Si103–N209": 1.78, "Si105–H106": 1.48, "Si105–Si117": 2.31, "Si105–N209": 1.73, "Si125–N209": 1.73}, "broken_bonds_angstrom": {"Si100–Si105": 3.05, "Si100–H106": 2.48, "Si103–Si105": 2.86, "Si103–Si125": 3.14}, "largest_move_of_a_host_atom_angstrom": {"within 5 Å": 3.05, "beyond": 0.44}, "hirshfeld_spins": {"Si100": 0.49}, "hyperfine_couplings_MHz": [{"atom": "Si100", "isotope": "Si-29", "isotropic": -307.8, "principal_values": [-441.4, -241.6, -240.4]}, {"atom": "Si87", "isotope": "Si-29", "isotropic": -41.6, "principal_values": [-46.3, -40.4, -38.0]}, {"atom": "Si105", "isotope": "Si-29", "isotropic": -6.1, "principal_values": [-13.6, -2.6, -2.1]}, {"atom": "Si93", "isotope": "Si-29", "isotropic": -3.8, "principal_values": [-9.9, -1.2, -0.3]}], "localised_orbitals": [{"eV": 0.06, "spin": "up", "filling": 1.0, "share_on_the_near_atoms": 0.55, "largest_shares": {"Si100": 0.37, "H106": 0.06, "Si93": 0.06}}], "included_correction_for_periodic_images_eV": 0.0, "near_atoms_angstrom": {"N209": [0.0, 0.0, 0.0], "Si125": [1.15, -1.02, 0.79], "Si105": [-1.28, 0.83, 0.81], "Si103": [-0.17, 0.25, -1.76], "H106": [-2.54, 0.62, 0.05], "O152": [0.81, -2.56, 0.36], "O191": [2.66, -0.59, 0.38], "O201": [1.06, -0.91, 2.4], "O174": [-1.01, 2.47, 0.95], "Si100": [-1.89, 1.89, -1.98], "Si95": [-0.96, -1.51, -3.06], "Si96": [1.61, 1.04, -3.01], "Si117": [-1.82, 0.54, 3.04], "O203": [-1.67, -3.16, -0.41], "Si123": [-0.34, -3.71, 0.32], "O196": [3.37, 1.86, -0.39], "Si131": [3.87, 0.51, 0.36], "Si93": [-0.95, 3.76, -2.96], "Si92": [-3.76, 0.95, -3.01]}}, {"charge": "−1", "net_spin_moment_mu_B": 0, "atoms": [{"atom": "N209", "bonds_angstrom": {"Si125": 1.721, "Si105": 1.735, "Si103": 1.802}, "bond_angles_degrees": [101.6, 125.8, 132.6], "iao_charge": -1.08}, {"atom": "Si103", "bonds_angstrom": {"N209": 1.802, "Si96": 2.285, "Si95": 2.298}, "bond_angles_degrees": [103.1, 117.1, 117.3], "iao_charge": 0.2, "iao_charge_in_the_clean_stack": -0.19}, {"atom": "Si105", "bonds_angstrom": {"O174": 1.68, "N209": 1.735, "Si117": 2.38, "Si100": 2.409}, "bond_angles_degrees": [91.7, 94.8, 105.0, 112.9, 113.1, 135.1], "iao_charge": 0.77, "iao_charge_in_the_clean_stack": 1.05}, {"atom": "Si125", "bonds_angstrom": {"O201": 1.63, "O191": 1.634, "O152": 1.636, "N209": 1.721}, "bond_angles_degrees": [103.5, 107.7, 108.3, 110.8, 111.3, 115.2], "iao_charge": 1.75, "iao_charge_in_the_clean_stack": 1.49}], "new_bonds_angstrom": {"Si103–N209": 1.8, "Si105–Si117": 2.38, "Si105–N209": 1.74, "Si125–N209": 1.72}, "broken_bonds_angstrom": {"Si103–Si105": 2.74, "Si103–Si125": 3.14}, "largest_move_of_a_host_atom_angstrom": {"within 5 Å": 0.83, "beyond": 0.23}, "localised_orbitals": [{"eV": 0.79, "spin": "both", "filling": 1.0, "share_on_the_near_atoms": 0.6, "largest_shares": {"Si103": 0.28, "Si105": 0.08, "H106": 0.07, "Si100": 0.07}}], "included_correction_for_periodic_images_eV": 0.01}], "higher_forms_with_the_passivant": {"charge +1": {"HSE06": [{"eV_higher": 0.09, "net_spin_moment_mu_B": 0, "new_bonds_angstrom": {"Si100–Si103": 2.41, "Si103–N209": 1.82, "Si105–H106": 1.72, "Si105–N209": 1.7, "H106–Si117": 1.58, "Si125–N209": 1.75}, "broken_bonds_angstrom": {"Si100–H106": 3.57, "Si103–Si125": 3.15}}], "r²SCAN": [{"eV_higher": 0.06, "net_spin_moment_mu_B": 0, "new_bonds_angstrom": {"Si100–Si103": 2.42, "Si103–N209": 1.82, "Si105–H106": 1.72, "Si105–N209": 1.7, "H106–Si117": 1.58, "Si125–N209": 1.74}, "broken_bonds_angstrom": {"Si100–H106": 3.56, "Si103–Si125": 3.15}}, {"eV_higher": 0.35, "net_spin_moment_mu_B": 0, "new_bonds_angstrom": {"Si105–N209": 1.76, "Si117–N209": 1.76, "Si125–N209": 1.77}, "broken_bonds_angstrom": {"Si103–Si125": 3.33}}]}, "charge 0": {"HSE06": [{"eV_higher": 0.14, "net_spin_moment_mu_B": 1, "new_bonds_angstrom": {"Si103–N209": 1.76, "Si105–Si117": 2.39, "Si105–N209": 1.74, "Si125–N209": 1.74}, "broken_bonds_angstrom": {"Si103–Si105": 2.77, "Si103–Si125": 3.05}}], "r²SCAN": [{"eV_higher": 0.07, "net_spin_moment_mu_B": 1, "new_bonds_angstrom": {"Si103–N209": 1.76, "Si105–Si117": 2.39, "Si105–N209": 1.74, "Si125–N209": 1.74}, "broken_bonds_angstrom": {"Si103–Si105": 2.78, "Si103–Si125": 3.04}}, {"eV_higher": 0.12, "net_spin_moment_mu_B": 1, "new_bonds_angstrom": {"Si105–N209": 1.77, "Si117–N209": 1.74, "Si125–N209": 1.77}, "broken_bonds_angstrom": {"Si103–Si125": 3.17}}, {"eV_higher": 0.55, "net_spin_moment_mu_B": 1, "new_bonds_angstrom": {"Si100–Si103": 2.4, "Si105–N209": 1.74, "Si117–N209": 1.74, "Si125–N209": 1.75}, "broken_bonds_angstrom": {"Si100–Si105": 3.28, "Si103–Si125": 3.89}}, {"eV_higher": 0.58, "net_spin_moment_mu_B": 1, "new_bonds_angstrom": {"Si100–Si103": 2.4, "Si103–N209": 1.78, "Si105–N209": 1.77, "H106–Si117": 1.48, "Si125–N209": 1.73}, "broken_bonds_angstrom": {"Si100–H106": 4.16, "Si103–Si125": 3.12}}, {"eV_higher": 1.08, "net_spin_moment_mu_B": 1, "new_bonds_angstrom": {"Si105–N209": 1.64, "Si117–N209": 1.67}}]}, "charge −1": {"HSE06": [{"eV_higher": 0.04, "net_spin_moment_mu_B": 0, "new_bonds_angstrom": {"Si100–Si103": 2.4, "Si103–N209": 1.8, "Si105–H106": 1.48, "Si105–Si117": 2.32, "Si105–N209": 1.74, "Si125–N209": 1.72}, "broken_bonds_angstrom": {"Si100–Si105": 2.86, "Si100–H106": 2.64, "Si103–Si105": 2.82, "Si103–Si125": 3.17}}], "r²SCAN": [{"eV_higher": 0.08, "net_spin_moment_mu_B": 0, "new_bonds_angstrom": {"Si100–Si103": 2.4, "Si103–N209": 1.8, "Si105–H106": 1.48, "Si105–Si117": 2.32, "Si105–N209": 1.74, "Si125–N209": 1.72}, "broken_bonds_angstrom": {"Si100–Si105": 2.87, "Si100–H106": 2.65, "Si103–Si105": 2.83, "Si103–Si125": 3.16}}, {"eV_higher": 0.19, "net_spin_moment_mu_B": 0, "new_bonds_angstrom": {"Si103–N209": 1.84, "Si105–Si117": 2.43, "Si105–N209": 1.73, "Si125–N209": 1.73}, "broken_bonds_angstrom": {"Si103–Si105": 3.2}}, {"eV_higher": 0.22, "net_spin_moment_mu_B": 0, "new_bonds_angstrom": {"Si105–N209": 1.64, "Si117–N209": 1.64}}, {"eV_higher": 0.78, "net_spin_moment_mu_B": 0, "new_bonds_angstrom": {"Si100–Si103": 2.38, "Si105–Si125": 2.33, "Si105–N209": 1.65, "Si117–N209": 1.64}, "broken_bonds_angstrom": {"Si100–Si105": 3.3, "Si103–Si125": 3.64}}]}}, "run_times": ["r²SCAN relaxation in our DFT code, 7 runs (207 to 208 atoms): 37 to 387 s each on 16 vCPUs (AMD EPYC, AMD EPYC 9755, Intel Xeon, Intel Xeon 6975P-C).", "search of the defect's forms with the learned potential PET-MAD, 4 runs (207 to 208 atoms): 440 to 698 s each on 16 vCPUs (AMD EPYC).", "r²SCAN single point with a search for lower states in our DFT code, 2 runs (207 to 208 atoms): 67 to 184 s each on 16 vCPUs (AMD EPYC, Intel Xeon).", "r²SCAN rough single points on the proposed forms in our DFT code, 7 runs (207 to 208 atoms): 62 to 116 s each on 16 vCPUs (AMD EPYC 9755, Intel Xeon, Intel Xeon 6975P-C).", "relaxations with a learned potential, and not DFT, 8 runs (207 to 208 atoms): 5 to 14 s each on one shared H100.", "HSE06 relaxation in our DFT code (208 atoms): 17 s on one H200.", "HSE06 single point with a search for lower states in our DFT code (208 atoms): 27 s on one H200.", "HSE06 relaxation in our DFT code, 2 runs (207 atoms): 355 to 384 s each on 16 vCPUs (AMD EPYC 9755, Intel Xeon Platinum 8488C).", "HSE06 single point with a search for lower states in our DFT code (207 atoms): 1,064 s on 16 vCPUs (Intel Xeon).", "HISS single point with a search for lower states in our DFT code (207 atoms): 3,688 s on 16 vCPUs (Intel Xeon).", "HISS single point with a search for lower states in our DFT code (208 atoms): 50 s on one H200.", "TASK single point with a search for lower states in our DFT code, 2 runs (207 to 208 atoms): 72 to 151 s each on 16 vCPUs (AMD EPYC, Intel Xeon).", "r²SCAN relaxation in our DFT code, 24 runs (208 atoms): 10 to 14 s each on one H100.", "r²SCAN single point with a search for lower states in our DFT code, 4 runs (208 atoms): 10 to 11 s each on one H100.", "HSE06 relaxation in our DFT code, 8 runs (208 atoms): 14 to 22 s each on one H100.", "HSE06 single point with a search for lower states in our DFT code, 3 runs (208 atoms): 27 to 30 s each on one H100.", "HISS single point with a search for lower states in our DFT code, 3 runs (208 atoms): 40 to 41 s each on one H100.", "TASK single point with a search for lower states in our DFT code, 3 runs (208 atoms): 10 to 12 s each on one H100."]}